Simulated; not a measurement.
{"formula": "RbMnScSe3", "space_group": "Cmcm", "property": "altermagnetism and spin splitting", "method": {"name": "r²SCAN+rVV10", "program": "dft", "known_error": "Its classing of a given order agreed with a second analysis for all 137 antiferromagnets in our tests, so it is as sure as the calculated order and structure."}, "notes": ["In the calculated order, spins are opposed in all of the Mn–Mn pairs at 3.99 Å and in none at 5.40 Å. The real crystal's pattern can be another.", "The remaining notes are on the crystal's structure and ground state.", "Without a U, the gap in r²SCAN+rVV10 of a compound with moments on an open d shell can be several times too narrow.", "r²SCAN+rVV10 can choose the wrong magnetic order, or give one to a crystal that really has none."], "values": {"is_altermagnet": false, "largest_spin_moment_within_a_sphere_μB": 4.04}, "structure": {"cell": {"a": 3.991, "b": 15.102, "c": 10.528}, "sites": [["Rb", "4c", 0, 0.2566, 0.25], ["Mn", "4c", 0, 0.5393, 0.25], ["Sc", "4a", 0, 0, 0], ["Se", "4c", 0, 0.9403, 0.25], ["Se", "8f", 0, 0.3797, 0.548]], "relaxed_in": "r²SCAN+rVV10", "starting_structure": "a calculated one, made by putting other elements into a structure from the Materials Project or the Crystallography Open Database and relaxing it with the learned potential PET-OMat"}, "ground_state": {"method": "r²SCAN+rVV10", "program": "dft", "energy_above_hull_meV_per_atom": 8, "magnetic_order": "antiferromagnetic"}, "notes_on_the_results": {"notes": ["It isn't an altermagnet, since a translation takes one spin's atoms to the other's, which makes the two spins' bands the same at every k-point. None of the orders that were searched is one."]}}